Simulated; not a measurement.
{"formula": "MnNiRh2", "space_group": "I-4m2", "property": "electric field gradients and quadrupole couplings", "method": {"name": "r²SCAN", "program": "our DFT code", "known_error": "In our tests on 74 crystals, none a known magnet or with a U, 83 quadrupole couplings lay typically 10% from the measured ones, but small ones can be far off, and in four salts with nearly degenerate d orbitals Fe's Mössbauer splittings were mostly 1.6 to 3 times too large."}, "notes": ["The gradients are for atoms at rest. Vzz is the tensor's principal value of largest size. A coupling is the size of eQVzz/h, for the isotope's tabulated quadrupole moment Q (Stone, IAEA, INDC(NDS)-0833, 2021). A site's number counts its element's sites in the structure's order.", "The gradient at Ni is less sure than the known error says. In our repeats of gradients over 0.3 × 10²¹ V/m² that passed our other checks, our DFT code's and VASP's sizes differed by over a quarter at 17 of 48 sites of Ni and 12 of 44 of Ir, against 4% of all others.", "The gradients are those of the magnetic state, whose order, uneven filling of the orbitals or slight distortion can give a site a gradient or an asymmetry that the structure's symmetry forbids. Where it makes a site's atoms differ, the largest is given. An NQR line leaves out the hyperfine field of that order, which would split it.", "The remaining notes are on the crystal's structure and ground state.", "r²SCAN can give a metal moments that are too large, or that the real one lacks, and can choose the wrong order."], "caution": "Some of these results are doubtful; see the notes after them.", "structure": {"cell": {"a": 3.685, "c": 7.635}, "sites": [["Mn", "2a", 0, 0, 0], ["Ni", "2c", 0, 0.5, 0.25], ["Rh", "2b", 0, 0, 0.5], ["Rh", "2d", 0, 0.5, 0.75]], "relaxed_in": "r²SCAN", "starting_structure": "a calculated one from the Alexandria database"}, "values": {"sites": {"Mn": {"Vzz_1e21_V_per_m2": 0.41, "asymmetry": 0.0, "Vzz_axis": "along c", "isotope": "55Mn", "quadrupole_coupling_size_MHz": 3.29, "highest_NQR_line_MHz": 0.987}, "Ni": {"Vzz_1e21_V_per_m2": 0.42, "asymmetry": 0.0, "isotope": "61Ni", "quadrupole_coupling_size_MHz": 1.66, "highest_NQR_line_MHz": 0.828}, "Rh1": {"Vzz_1e21_V_per_m2": -2.37, "asymmetry": 0.0}, "Rh2": {"Vzz_1e21_V_per_m2": 0.72, "asymmetry": 0.0}}}, "ground_state": {"method": "r²SCAN", "program": "our DFT code", "energy_above_hull_meV_per_atom": 46, "magnetic_order": "antiferromagnetic"}, "notes_on_the_results": {"notes": ["By Löwdin's projections, Mn's d orbitals hold 5.54 electrons, and dxy + dx²−y² − (dxz + dyz)/2 − dz² is −0.03, with z along the axis of Vzz. These counts move charge from anions to cations, so they compare only between sites with like neighbours, and to about 0.03 electron. A positive imbalance makes Vzz more positive, but uneven p orbitals, which aren't counted, often outweigh it.", "At Ni, Rh1 and Rh2, a coarser mesh of k-points may change the gradient by up to a quarter, or by 0.04 × 10²¹ V/m² where it is small."]}, "run_times": {"this_property": ["Our DFT code, r²SCAN single point with electric field gradients, 2 runs (8 atoms, spin-polarised): 69 s (1,728 k-points) and 2.2 min (3,872 k-points) on 16 vCPUs (Intel Xeon).", "Our DFT code, r²SCAN single point (8 atoms, 968 k-points, spin-polarised): 7.2 min on 4 vCPUs (Intel Xeon).", "Together these used 83 vCPU-minutes."]}}